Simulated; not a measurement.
{"formula": "BiGaO2S", "space_group": "P4mm", "property": "relaxed structure and formation energy", "method": {"name": "r²SCAN", "program": "dft", "known_error": "On oxides and halides in our tests, it missed measured formation enthalpies by 0.07 eV per atom and volumes by 1% on average. Its competing phases and elements may have used any of our builds. Put on one zero, their energies agreed within 0.13 meV per atom in nine of ten, but about one magnetic run in fifty ended in another state."}, "notes": ["A learned potential took the relaxation's first steps, and DFT finished it. No distortion of lower symmetry was looked for, except any that an order of spins or orbitals brings, so the crystal may be unstable against one.", "The values with spin–orbit coupling rest on a further run, with no atom moved. All the others leave it out. In our tests on four compounds of Pb, formation energies lay 0.12 eV per atom below measured enthalpies on average without the coupling, and 0.03 below with it.", "The hull is built from a list of measured and predicted phases of these elements, in the same method. Most of those were relaxed by a learned potential and then loosely by DFT, which in a few left the potential's cell as it was.", "Without spin–orbit coupling, which lowers free atoms of Tl, Pb, Bi and Po, the cohesive energy is too high.", "Our list of phases has no other structure of this formula, so none was compared."], "caution": "Some of these results are doubtful; see the notes after them.", "values": {"formation_energy_eV_per_atom": -1.342, "energy_above_hull_meV_per_atom": 73, "cohesive_energy_eV_per_atom": 4.09, "band_gap_eV": 1.81, "gap_is_direct": false, "least_direct_gap_eV": 2.74, "density_g_per_cm3": 7.05, "volume_Å3_per_atom": 16.14, "magnetic_order": "none", "formation_energy_with_spin_orbit_eV_per_atom": -1.249, "band_gap_with_spin_orbit_eV": 1.73, "least_direct_gap_with_spin_orbit_eV": 2.59, "dimensions_of_bonding": 3, "is_polar": true, "nearest_neighbours_Å": {"Ga–O": 2.01, "Ga–S": 2.23, "Bi–O": 2.35}, "neighbours": {"Bi": "4 O at 2.35 Å and 4 S at 3.00 Å", "Ga": "4 O at 2.01 Å and 1 S at 2.23 Å [GaO₄S square pyramid]", "O": "2 Ga at 2.01 Å (141° apart) and 2 Bi at 2.35 Å", "S": "1 Ga at 2.23 Å and 4 Bi at 3.00 Å"}, "shortest_distances_of_other_pairs_Å": {"Bi–Ga": 3.38, "Bi–Bi": 3.78, "Ga–Ga": 3.78}, "lowest_mixture_of_other_formulas": [{"formula": "Ga2O3", "space_group": "C2/m", "share_of_atoms": 0.5, "formation_energy_eV_per_atom": -2.087, "structure_is_from": "the Materials Project"}, {"formula": "Bi2OS2", "space_group": "P4/nmm", "share_of_atoms": 0.5, "formation_energy_eV_per_atom": -0.743, "structure_is_from": "the Materials Project"}], "energy_above_that_mixture_meV_per_atom": 73}, "structure": {"cell": {"a": 3.781, "c": 5.647}, "sites": [["Bi", "1a", 0, 0, 0], ["Ga", "1b", 0.5, 0.5, 0.3658], ["O", "2c", 0.5, 0, 0.246], ["S", "1b", 0.5, 0.5, 0.7605]], "relaxed_in": "r²SCAN", "before_relaxation": {"source": "a calculated one from the Open Quantum Materials Database", "space_group": "P4mm", "cell": {"a": 3.793, "c": 5.598}, "sites": [["Bi", "1a", 0, 0, 0], ["Ga", "1b", 0.5, 0.5, 0.3729], ["O", "2c", 0.5, 0, 0.2522], ["S", "1b", 0.5, 0.5, 0.7713]]}}, "notes_on_the_results": {"notes": ["Through its 4 O and 4 S, Bi shares faces with 4 Bi, edges with 4 Ga, and corners with 4 Bi and 4 Ga. Through its 4 O and 1 S, Ga shares edges with 4 Bi, and corners with 4 Bi and 4 Ga (Ga–O–Ga 141°).", "The formation energy is relative to rhombohedral Bi, α-Ga, O₂ molecules and orthorhombic S₈.", "No moments survive from a start with parallel spins.", "The band gap is indirect, from X to Γ. The least direct gap lies at Γ.", "Spin–orbit coupling narrows the gap in r²SCAN little, if at all. In our tests on such compounds of Pb, Bi or Po, that gap was typically 20 to 30% narrower than HSE06's, which may itself be too wide."]}, "run_times": {"relaxation_and_ground_state": ["The learned potential PET-MAD, first guess at the structure, which DFT may not use (5 atoms): 11 s on 4 vCPUs (AMD EPYC).", "r²SCAN single point, 2 runs (5 atoms): 3 s (72 k-points) and 5 s (100 k-points, spin-polarised) on 4 vCPUs (AMD EPYC).", "r²SCAN relaxation, 2 runs (5 atoms): 7 s (100 k-points, 7 steps) and 9 s (490 k-points, 2 steps) on 4 vCPUs (AMD EPYC).", "r²SCAN single point with band energies, 2 runs (5 atoms, 100 k-points): 4 s (bands at 7 k-points) and 7 s (bands at 89 k-points) on 4 vCPUs (AMD EPYC).", "r²SCAN+SOC single point with band energies (5 atoms, 72 k-points, bands at 11 k-points): 5 s on 4 vCPUs (AMD EPYC).", "Together these used 3.4 vCPU-minutes."]}}